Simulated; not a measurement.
{"formula": "Sc4InSbO", "space_group": "Cmcm", "property": "orbital make-up of the electronic states", "method": {"name": "r²SCAN, with Löwdin's projections of the states", "program": "our DFT code", "known_error": "In our tests on 61 crystals, our DFT code and VASP agreed within 0.05 eV on a centre and 1 point on a share nine times in ten, but another choice of orbitals often changes a share by 10 to 60% of itself, and typically moves a centre by 0.1 eV, or by 0.3 for an early metal's d and 0.7 for a metal's p."}, "notes": ["Our DFT code projects the states on free atoms' orbitals, made orthogonal by Löwdin's method, and our own script averages over energy, so counts and shares are approximate.", "A shell's centre is the mean energy of the middle 80% of its filled states, over all its element's atoms, and its marks are the means around their 10% and 90% points. Its count includes its share of the bonds, so a formally empty shell has one too.", "What a shell has below the lowest energy that is counted, as in the 2s bands of N, O and F, is left out, so its count can be short.", "Energies are from the Fermi level, and states are counted down to −12 eV, or −17 for In 5s and Sb 5s. A shell may have gaps between its marks, so its centre is a mean and needn't be a level. Weight in a distant band can pull a mark far out, and the centre too.", "Densities of states are of both spins, and are converged to about 5%, except beside narrow peaks and in dips. Those at the Fermi level are averaged over about 0.1 eV, so beside a steep edge they take in its tail.", "The rest of the states lies in shells that aren't named, such as most elements' outer s, or in no orbital, as between the atoms. Most metals' empty p shells aren't projected on, so their neighbours' counts and shares take in part of that weight.", "The d shell of Sc is wide enough to take in part of the neighbours' states, so its weight in the filled states and at the Fermi level can be too high.", "These states are calculated without spin–orbit coupling, which would split In 5p and Sb 5p."], "caution": "The crystal's structure or ground state is in some doubt; see the notes after the results.", "values": {"filled_shells": {"Sc 3d": {"electrons_per_atom": 1.8, "centre_eV": -2.22, "lower_mark_eV": -6.7, "upper_mark_eV": -0.3}, "In 5s": {"electrons_per_atom": 1.3, "centre_eV": -6.05, "lower_mark_eV": -7.1, "upper_mark_eV": -3.8}, "In 5p": {"electrons_per_atom": 2.9, "centre_eV": -1.84, "lower_mark_eV": -4.2, "upper_mark_eV": -0.9}, "Sb 5s": {"electrons_per_atom": 1.6, "centre_eV": -10.42, "lower_mark_eV": -10.7, "upper_mark_eV": -8.5}, "Sb 5p": {"electrons_per_atom": 4.0, "centre_eV": -3.59, "lower_mark_eV": -4.7, "upper_mark_eV": -2.4}, "O 2p": {"electrons_per_atom": 4.9, "centre_eV": -6.82, "lower_mark_eV": -7.5, "upper_mark_eV": -5.9}}, "states_at_the_fermi_level_per_eV_per_atom": 0.53, "mean_states_per_eV_per_atom_in_ranges_from_the_fermi_level": {"−1.5 to 0 eV": 0.45, "−0.3 to 0 eV": 0.42, "0 to 0.3 eV": 0.8, "0 to 1.5 eV": 0.98}, "shares_at_the_fermi_level_percent": {"Sc 3d": 83, "In 5p": 7, "Sb 5p": 3, "O 2p": 1, "the rest": 5}, "states_at_the_fermi_level_per_eV_per_atom_of_its_element": {"Sc 3d": 0.78, "In 5s": 0.01, "In 5p": 0.27, "Sb 5s": 0.007, "Sb 5p": 0.1, "O 2p": 0.041}}, "structure": {"cell": {"a": 6.077, "b": 15.305, "c": 6.076}, "sites": [["Sc", "4c", 0, 0.0863, 0.25], ["Sc", "4c", 0, 0.4139, 0.25], ["Sc", "8d", 0.25, 0.25, 0], ["In", "4c", 0, 0.6074, 0.25], ["Sb", "4c", 0, 0.8918, 0.25], ["O", "4c", 0, 0.2497, 0.25]], "relaxed_in": "r²SCAN", "starting_structure": "a calculated one from the Alexandria database"}, "ground_state": {"method": "r²SCAN", "program": "our DFT code", "energy_above_hull_meV_per_atom": 73, "magnetic_order": "ferromagnetic"}, "notes_on_the_results": {"notes": ["Within 1.5 eV of the Fermi level the density of states, per eV and atom and averaged over about 0.1 eV, is highest (1.18) at +1.20 eV. Within 1.5 eV of the Fermi level it is lowest (0.20) at −0.75 eV.", "The remaining notes are on the crystal's structure and ground state.", "DFT often gives a metal weak moments that the real one lacks, so this one's may not be real."]}, "run_times": {"this_property": ["Our DFT code, r²SCAN single point with density of states (14 atoms, 294 k-points, 1,584-point k-mesh for the density of states, spin-polarised): 81 s on 16 vCPUs (AMD EPYC)."]}}